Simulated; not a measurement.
{"formula": "BaRh2As2", "space_group": "I4/mmm", "property": "surface energy and work function", "of": {"face": "(1 0 3)", "termination": "Rh, with As at 0.55 Å beneath it as cut"}, "method": {"name": "r²SCAN on a slab", "program": "dft", "known_error": "In our r²SCAN tests, work functions were 0.2 eV too low on average and up to 0.7 (37 faces of 16 crystals), and five elements' mean surface energies within 21% of measurement; compounds' are untested."}, "notes": ["Those differ slightly, which adds to the error of any difference between the runs, and can by itself fail a check.", "The surface stress is rough: in our test on one face of a metal, it went from 0.8 to 1.9 N/m with the mesh and the thickness.", "The cut breaks 11.1 Ba–As (3.43 Å), 5.5 Rh–As (2.45 Å) and 5.5 Rh–Rh (2.87 Å) bonds per nm², for the two new faces together.", "The slab is bare and stoichiometric. A learned potential (PET-OMat) chose its cut and starting positions, from which r²SCAN relaxed it. A reconstruction may have been missed, and no other thickness was tried."], "values": {"surface_energy_J_per_m2": 0.75, "work_function_eV": 3.67, "tensile_surface_stress_averaged_over_directions_N_per_m": -0.4, "outer_atoms_move_out_from_slab_middle_A": {"Rh": -0.35}}, "structure": {"cell": {"a": 4.052, "c": 13.034}, "sites": [["Ba", "2a", 0, 0, 0], ["Rh", "4d", 0, 0.5, 0.25], ["As", "4e", 0, 0, 0.355]], "relaxed_in": "r²SCAN", "starting_structure": "a calculated one from the Materials Project", "slab": {"atoms": 25, "thickness_A": 14.8, "surface_cell": {"a": 4.05, "b": 9.14, "gamma": 102.8}}}, "ground_state": {"method": "r²SCAN", "program": "dft", "energy_above_hull_meV_per_atom": 0, "magnetic_order": "none"}, "run_times": {"this_property": ["The learned potential PET-OMat, first guess at the structure, which DFT may not use (5 atoms): 9 s on 4 vCPUs (AMD EPYC).", "The learned potential PET-OMat, screening and relaxations of candidate slabs, 3 runs (at most 112 atoms): from 37 s (1 face) to 1.7 min (12 faces) on 16 vCPUs (Intel Xeon), summing to 3.0 min.", "r²SCAN relaxation in a fixed cell, 4 runs (cell with vacuum): from 22 s (20 atoms, 49 k-points, 6 steps) to 89 s (40 atoms, 30 k-points, 7 steps) on 16 vCPUs (AMD EPYC), summing to 3.3 min.", "r²SCAN single point (20 atoms, 100 k-points, cell with vacuum): 28 s on 16 vCPUs (AMD EPYC).", "r²SCAN single point, 5 runs: from 18 s (10 atoms, 10×10×10 k-mesh) to 94 s (25 atoms, 84 k-points, cell with vacuum) on 16 vCPUs (AMD EPYC), summing to 4.8 min.", "r²SCAN single point, 2 runs (5 atoms): 90 s (1,848 k-points) and 92 s (1,904 k-points) on 4 vCPUs (AMD EPYC).", "Together these used 3.3 vCPU-hours.", "These runs were for 4 cuts of its faces together."]}}